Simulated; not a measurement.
{"formula": "ScVO4", "space_group": "I4_1/amd", "property": "point defect", "of": {"defect": "Mg on Sc's site"}, "method": {"name": "HSE06 supercell at one k-point, with the atoms relaxed from where r²SCAN left them after a search in PBEsol, and corrected for its size, with r²SCAN's changes of energy in a larger supercell of 192 atoms", "program": "VASP 6.6.1, with our DFT code for the band gap and the permittivities, and pydefect 0.10.1 for the correction", "known_error": "Only two deep acceptors' levels were checked, which were 0.06 and 0.13 eV deeper than measured; those tests had no larger supercell and no relaxation in the hybrid."}, "notes": ["Charges from +1 to −1 were calculated, in a supercell of 72 atoms whose images lie 9.6 Å apart. There, at one mean-value k-point, away from Γ, VASP relaxed 13 defect structures with PBEsol, and then, with r²SCAN, the best at each charge that the defect held. A relaxation stops, often at its first step in the second functional, once it is predicted to gain under 4 meV more in the first or 8 meV in the second, and that gain is counted. One that runs out of steps may have up to 50 meV left. The size correction (after Kumagai and Oba) uses a static permittivity of 13 to 28 by axis.", "This Mg has no valence electron left to give once the defect's charge is −1, so at +1 the further holes are on the host's atoms, some of which may have formed a new bond. Only the nearest neighbours are listed, so longer bonds may be left out.", "In such a compound of V, HSE06's gap may be too wide as well as too narrow, and the levels' depths err with it.", "The remaining notes are on the crystal's structure and ground state.", "In our tests on thirteen oxides of pentavalent V, the gap in r²SCAN was from 13% narrower than the measured one to 30% wider, and more often wider."], "structure": {"origin_choice": 2, "cell": {"a": 6.781, "c": 6.116}, "sites": [["Sc", "4a", 0, 0.75, 0.125], ["V", "4b", 0, 0.25, 0.375], ["O", "16h", 0, 0.0571, 0.197]], "relaxed_in": "r²SCAN", "starting_structure": "a measured one from the Crystallography Open Database"}, "values": {"host_band_gap_eV": 4.24, "stable_charges": [1, -1], "transition_levels": [{"charges": "+1/-1", "above_valence_band_eV": 1.07, "below_conduction_band_eV": 3.17}]}, "ground_state": {"method": "r²SCAN", "program": "our DFT code", "energy_above_hull_meV_per_atom": 0, "magnetic_order": "none"}, "notes_on_the_results": {"notes": ["VASP then relaxed the perfect cell and three of the defect's structures in HSE06, on the same lattice. The perfect cell's atoms moved by up to 0.01 Å, which gained 0.13 eV, and the defect's structures were given the same moves beforehand. The valence-band top is the perfect cell's highest level, moved by r²SCAN's step from its k-point to the true top. The gap of 4.24 eV is HSE06's by our DFT code on r²SCAN's structure, plus the 0.08 eV by which relaxing widened it at the cell's k-point.", "With r²SCAN, VASP also relaxed the states that are stable or nearly so in a larger supercell, of 192 atoms whose images lie 13.6 Å apart, and corrected them likewise. That changed their energies by +0.06 eV at +1, −0.04 eV at 0 and +0.01 eV at −1. HSE06 wasn't run in that cell, and its energies at those charges are given the same changes.", "As the Fermi level rises through the gap, the defect's charge goes from +1 to −1. (+1/−1) lies 1.07 eV above the valence-band top and 3.17 eV below the conduction-band bottom. It takes more than one electron at once (negative U), and there the charge 0 lies 0.46 eV higher.", "Counting from the valence-band top, the study from r²SCAN's energies, in HSE06's gap of 4.16 eV on r²SCAN's structure, has (+1/−1) at 0.90 eV.", "At a charge of −1, it has 8 O at 2.11 to 2.49 Å, where Sc had 8 O at 2.14 to 2.37 Å. At a charge of +1, it has 6 O at 2.02 to 2.19 Å, where Sc had 8 O at 2.14 to 2.37 Å (of which 2 O are now 2.62 to 3.01 Å away), and lies 0.4 Å off the site, and one O atom has moved 1.0 Å off its site.", "The defect's own relaxation in HSE06 gained 0.04 eV at +1, 0.05 eV at 0 and 0.00 eV at −1.", "The following capture's numbers are only for information, and aren't settled, since one of its two states isn't counted as stable. At a charge of 0 the defect can capture an electron from the conduction-band bottom, which frees 3.63 eV. The atoms then move, by 2.3 amu^½ Å in mass-weighted distance, and give 1.01 eV to phonons, so the emission peaks at 2.63 eV. Of that relaxation, 0.27 eV is the correction for the cell's size, mostly for the ions' polarisation beyond it. The motion and its forces are only those within the cell. By the forces that set off that motion, the phonons' mean energy is 75 meV, and so the Huang–Rhys factor is 13. That makes the band 0.65 eV wide at half its height in the cold, and 0.68 eV at 300 K. The two states' parabolas cross 1.7 eV up, which is the classical barrier to capture without light. Any error in HSE06's gap passes into these energies. This capture is at the level (0/−1), 0.61 eV above the valence-band top and 3.63 eV below the conduction-band bottom. That isn't among the levels above, since the state at a charge of 0 misses being stable by 0.46 eV where it comes nearest. In that state, with one unpaired electron and 54% of the atoms' spin on one O, it has 6 O at 2.07 to 2.23 Å, where Sc had 8 O at 2.14 to 2.37 Å (of which 2 O are now 2.72 to 2.83 Å away), and lies 0.3 Å off the site."]}, "run_times": {"this_property": ["Our DFT code, r²SCAN single point (12 atoms, 4×4×4 k-mesh): 4 s on 4 vCPUs (Intel Xeon).", "Our DFT code, HSE06 single point (12 atoms, 32 k-points): 7 s on 16 vCPUs (AMD EPYC).", "Our DFT code, r²SCAN single point with band energies (12 atoms, 5×5×5 k-mesh, bands at 4 k-points): 4 s on 4 vCPUs (Intel Xeon).", "Our DFT code, r²SCAN DFPT Γ-point phonons, permittivity and Born charges with their ground state (12 atoms, 4×4×4 k-mesh, further k-points of its own for the field's response): 4 s on one H100 GPU.", "pydefect, finite-size charge corrections, 26 runs: 2 to 4 s each on 4 vCPUs, summing to 65 s.", "Its runs, timed or not, include those on the perfect crystal, and the semilocal search for the defect's structures."]}}